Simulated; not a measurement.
{"formula": "LaSe2", "space_group": "I4/mmm", "property": "optical response and colour of a metal", "method": {"name": "r²SCAN+rVV10", "program": "dft", "known_error": "In our tests on 21 metals, its reflectance near 633 nm missed the measured one by 4 percentage points in the median, but by 19 to 28 in copper, TiN and AuAl₂, and in an earlier test by 38 in VN."}, "notes": ["The spectrum is that of independent particles, without local fields or spin–orbit coupling. The free electrons' damping isn't calculated, but taken as 0.1 eV. The transitions between bands are smeared by 0.1 eV, and their lifetimes, which would smooth peaks and dips, are left out.", "A reflectance is a flat surface's at normal incidence, and the colour is that of its mirror reflection in daylight. They and ε are means over polarisations. The film is free-standing and has that mean ε, and the sunlight is AM1.5G. The sphere is far smaller than the wavelength, and a value for a range is a mean over photon energy. The dip is the lowest clear local minimum from 390 to 750 nm, and its place is only rough.", "r²SCAN+rVV10 misplaces the f levels of La, so the transitions from or to them are unreliable.", "The lowest plasmon is taken as the first energy at which ε₁ rises through zero with an ε₂ under 2, or under 5 if that zero is sharp. The strongest peak of energy loss can lie far higher. Over 8 eV ε₁ often grazes zero, so the plasmon can be many eV wide, and another zero could have counted. Its energy hasn't been tested against measurement."], "caution": "The crystal's structure or ground state is in some doubt; see the notes after the results.", "structure": {"cell": {"a": 4.213, "c": 17.266}, "sites": [["La", "4e", 0, 0, 0.1375], ["Se", "4c", 0, 0.5, 0], ["Se", "4e", 0, 0, 0.3162]], "relaxed_in": "r²SCAN+rVV10", "starting_structure": "a calculated one from the Alexandria database"}, "values": {"unscreened_plasma_energy_of_free_electrons_eV": 4.72, "least_unscreened_plasma_energy_over_polarisations_eV": 0.14, "polarisation_of_plasmon_and_onset": "across c", "lowest_plasmon_eV": 10.48, "interband_onset_eV": null, "reflectance_percent": {"450 nm": 21, "550 nm": 21, "633 nm": 37, "650 nm": 41}, "permittivity_at_633_nm": {"ε1": 2.4, "ε2": 2.0}, "dip_in_reflectance": {"wavelength_nm": 500, "reflectance_percent": 18}, "interband_ε2": {"0.5 eV": 0.89, "0.75 eV": 1.2, "1 eV": 7.1, "1.25 eV": 2.7, "1.5 eV": 1.8, "2 eV": 1.8, "3 eV": 3.5, "5 eV": 9.6}, "colour_CIELAB": {"L*": 55, "a*": 16, "b*": 5, "C*": 16}, "sunlight_absorbed_by_an_opaque_piece_percent": 54, "daylight_through_a_10_nm_film_percent": 76, "width_of_hyperbolic_range_eV": 1.56, "absorption_of_a_small_sphere_in_water_um2_per_um3": {"400 to 700 nm": 19, "700 to 1350 nm": 10}, "mean_interband_ε2_from_800_to_2500_nm": 3.2}, "ground_state": {"method": "r²SCAN+rVV10", "program": "dft", "energy_above_hull_meV_per_atom": 53, "magnetic_order": "none"}, "notes_on_the_results": {"notes": ["The free electrons' plasma energy is 4.72 eV (5.8 across c and 0.1 along c). The plasmon is given for light polarised across c, where the crystal conducts best. That polarisation's ε₁ first rises through zero at 2.13 eV, but with an ε₂ of 2.6 that is too damped to count as a plasmon. With such a loss a zero counts only if its width is under a fifth of its energy, and this one's width is 0.66 eV. The lowest zero that is sharp, or has little loss, is the plasmon at 10.48 eV.", "Up to 8 eV, the mean ε₂ of the transitions between bands has local peaks of 8.4 at 1.0 eV, 11 at 4.4 eV, 11 at 5.4 eV and 9.7 at 6.5 eV. For light polarised across c, the ε₂ of the transitions between bands is already over 1 at 0.3 eV, the lowest energy that is looked at, so no onset is given. A clear window, in which it stays under 1 just above the plasmon, is looked for only where the plasmon lies under 5 eV.", "At 633 nm, by axis, ε is −1.6 + 2.6i across c and 10 + 0.84i along c. Depending on the polarisation, it reflects 41% across c and 28% along c, a contrast of 13 points.", "Between 0.5 and 5 eV, a small sphere of it in water absorbs with its most prominent peak at 1.83 eV, where its cross-section for each volume is 47 μm² per μm³ and ε is −3.2 + 2.8i for the polarisation that absorbs most. The sphere's plasmon needs ε₁ near −3.5 and a small ε₂.", "From 0.3 eV, the lowest energy that is looked at, to 1.86 eV the crystal is hyperbolic: ε₁ is negative for one polarisation and positive for another, and in both larger in size than ε₂. The loss matters least at 0.68 eV, where ε is −59 + 11i across c and 8.7 + 0.06i along c. Its upper end is set by the negative ε₁, and just beyond it ε is −2.7 + 2.7i across c.", "The remaining notes are on the crystal's structure and ground state.", "The crystal lies 53 meV per atom above another structure of this formula, one from the Materials Project in space group P2_1/c."]}, "run_times": {"this_property": ["r²SCAN+rVV10 single point with independent-particle optics (6 atoms, 400 k-points, 200-point k-mesh for the optics, 111 bands, k·p interpolation between the k-points): 87 s on 4 vCPUs (Intel Xeon)."]}}